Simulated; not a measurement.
{"formula": "MgCoIn4", "space_group": "Pmma", "property": "Bader charges", "method": {"name": "r²SCAN, with Bader's analysis of the density", "program": "our DFT code", "known_error": "In our tests on over 100 crystals, our DFT code's and VASP's mean charges of an element differed by 0.01 e in the median, and by about 0.3 e at most, in perchlorates, where our DFT code's match a calculation with all the electrons."}, "notes": ["Sites are numbered by element in the order of the structure's list, and are given only where an element's atoms differ by 0.05 e or more.", "A Bader charge is not an oxidation state: in a salt it's usually smaller, and in an alloy it also counts how the atoms share the space.", "Our own script averages the atoms' charges, and gives any maximum of the density on a bond between two like atoms of a non-metal or metalloid to those atoms.", "Electrons between the atoms, as in an electride, count as an atom's unless the density has a maximum there.", "The remaining notes are on the crystal's structure and ground state.", "r²SCAN puts the magnetic metals Cr, Fe and Co too low in energy beside many of their compounds, so one that has been made can seem unstable, most of all where that element is among its competing phases."], "caution": "The crystal's structure or ground state is in some doubt; see the notes after the results.", "structure": {"cell": {"a": 8.75, "b": 4.102, "c": 7.085}, "sites": [["Mg", "2e", 0.25, 0, 0.4334], ["Co", "2e", 0.25, 0, 0.8092], ["In", "2a", 0, 0, 0], ["In", "2f", 0.25, 0.5, 0.0877], ["In", "4j", 0.0726, 0.5, 0.6845]], "relaxed_in": "r²SCAN", "starting_structure": "a guess, made by putting other elements into a known structure and scaling its cell"}, "values": {"mean_charges_e": {"Mg": 1.45, "Co": -0.79, "In": -0.17}, "charges_of_unlike_sites_e": {"In1": 0.06, "In2": -0.36, "In3": -0.19}, "mean_basin_volumes_Å3": {"Mg": 9.0, "Co": 17.3, "In": 25.2}}, "ground_state": {"method": "r²SCAN", "program": "our DFT code", "energy_above_hull_meV_per_atom": 61, "magnetic_order": "antiferromagnetic", "kind_of_order_is_decided_in_this_method": false}, "notes_on_the_results": {"notes": ["The remaining notes are on the crystal's structure and ground state.", "The magnetic order is undecided, since the lowest states are too close to rank with confidence. Only some starts reach its moments, and DFT often gives such a metal moments that the real one lacks, so this one's may not be real."]}, "run_times": {"this_property": ["Our DFT code, r²SCAN single point with Bader charges (12 atoms, 320 k-points, spin-polarised): 86 s on 16 vCPUs (AMD EPYC)."]}}